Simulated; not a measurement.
{"formula": "Sr6Ag3Au", "space_group": "P2_1/m", "property": "electric field gradients and quadrupole couplings", "method": {"name": "r²SCAN", "program": "dft", "known_error": "In our tests on 74 crystals, 83 quadrupole couplings of various elements lay typically 10% from the measured ones, and within 25% four times in five, though small ones can be far off."}, "notes": ["The gradients are for atoms at rest. Vzz is the tensor's principal value of largest size. A coupling is the size of eQVzz/h, for the isotope's tabulated quadrupole moment Q (Stone, IAEA, INDC(NDS)-0833, 2021). A site's number counts its element's sites in the structure's order. The gradients are calculated with harder PAW data than usual, which can change the gradients at elements other than Au by about a tenth.", "Spin–orbit coupling is left out, which can move the gradients at and beside Au. In our tests it moved some heavy elements' by next to nothing, and Bi's in Bi₂Se₃ by over half."], "caution": "Some of these results are doubtful; see the notes after them.", "structure": {"cell": {"a": 12.029, "b": 4.447, "c": 14.727, "beta": 111.31}, "sites": [["Sr", "2e", 0.0144, 0.25, 0.3845], ["Sr", "2e", 0.0668, 0.25, 0.9035], ["Sr", "2e", 0.3982, 0.25, 0.5853], ["Sr", "2e", 0.6548, 0.25, 0.8981], ["Sr", "2e", 0.6595, 0.25, 0.2005], ["Sr", "2e", 0.739, 0.25, 0.6746], ["Ag", "2e", 0.1568, 0.25, 0.1529], ["Ag", "2e", 0.422, 0.25, 0.9728], ["Ag", "2e", 0.8082, 0.25, 0.473], ["Au", "2e", 0.425, 0.25, 0.2729]], "relaxed_in": "r²SCAN", "starting_structure": "a calculated one from the Alexandria database"}, "values": {"sites": {"Sr1": {"Vzz_1e21_V_per_m2": 1.01, "asymmetry": 0.4, "isotope": "87Sr", "quadrupole_coupling_size_MHz": 7.44, "highest_NQR_line_MHz": 1.22}, "Sr2": {"Vzz_1e21_V_per_m2": -1.09, "asymmetry": 0.09, "isotope": "87Sr", "quadrupole_coupling_size_MHz": 8.06, "highest_NQR_line_MHz": 1.34}, "Sr3": {"Vzz_1e21_V_per_m2": 3.89, "asymmetry": 0.11, "isotope": "87Sr", "quadrupole_coupling_size_MHz": 28.7, "highest_NQR_line_MHz": 4.78}, "Sr4": {"Vzz_1e21_V_per_m2": 2.32, "asymmetry": 0.07, "isotope": "87Sr", "quadrupole_coupling_size_MHz": 17.1, "highest_NQR_line_MHz": 2.85}, "Sr5": {"Vzz_1e21_V_per_m2": -2.36, "asymmetry": 0.16, "isotope": "87Sr", "quadrupole_coupling_size_MHz": 17.4, "highest_NQR_line_MHz": 2.9}, "Sr6": {"Vzz_1e21_V_per_m2": 3.76, "asymmetry": 0.1, "isotope": "87Sr", "quadrupole_coupling_size_MHz": 27.7, "highest_NQR_line_MHz": 4.61}, "Ag1": {"Vzz_1e21_V_per_m2": -2.76, "asymmetry": 0.99}, "Ag2": {"Vzz_1e21_V_per_m2": 6.33, "asymmetry": 0.22}, "Ag3": {"Vzz_1e21_V_per_m2": -5.02, "asymmetry": 0.32}}}, "ground_state": {"method": "r²SCAN", "program": "dft", "energy_above_hull_meV_per_atom": 58, "magnetic_order": "none"}, "notes_on_the_results": {"notes": ["By Löwdin's projections, Au's d orbitals hold 9.70 electrons, and dxy + dx²−y² − (dxz + dyz)/2 − dz² is 0.00, with z along the axis of Vzz. These counts move charge from anions to cations, so they compare only between sites with like neighbours, and to about 0.03 electron. A positive imbalance makes Vzz more positive, but uneven p orbitals, which aren't counted, often outweigh it.", "At Sr1, Sr2, Sr3, Sr4, Sr5, Sr6, Ag1, Ag2 and Ag3, a coarser mesh of k-points may change the gradient by up to a quarter, or by 0.04 × 10²¹ V/m² where it is small.", "Where the asymmetry is near 1, Vzz's sign and axis say little."]}, "run_times": {"this_property": ["r²SCAN single point with electric field gradients, 2 runs (20 atoms, 800 eV cutoff): 4.3 min (140 k-points) and 5.5 min (280 k-points) on 16 vCPUs (Intel Xeon).", "r²SCAN single point (20 atoms, 140 k-points): 75 s on 16 vCPUs (Intel Xeon).", "Together these used 2.9 vCPU-hours."]}}